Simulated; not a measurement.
{"material": "amorphous Zr₀.₈Hf₀.₂O₂ on Si", "family": "amorphous insulators on silicon, germanium and other cubic channels", "design": {"channel": "Si", "host": "Zr", "guest": "Hf", "share": 0.2, "nitrogen": 0}, "what": "one periodic stack of amorphous Zr₀.₈Hf₀.₂O₂ and Si(001), with two interfaces", "formula": "Hf7Zr28O86Si88", "method": "A stack is periodic, with two abrupt interfaces on Si(001), and has no native oxide, interlayer, hydrogen or fixed charge. The insulator has just enough extra anions to take the electrons of the faces' cut bonds. The insulator was melted and quenched between the faces by the learned potential PET-MAD, with every mass set to 25 u, under restraints that keep the channel whole, its back bonds free of anions, the anions apart and the film unpolarised. Then r²SCAN relaxed it for up to about eight steps at one k-point, with the channel's inner planes held, and lined up the two sides by the potentials at their atoms. The insulator's edges are medians over 6 cells of the glass alone, which PET-MAD quenched and r²SCAN relaxed. They are from PBE0 with 1/ε∞ of exact exchange, in one snapshot of PET-MAD's zero-point and 300 K vibrations. The channel's edges are HSE06's at r²SCAN's lattice, with the valence edge raised as spin–orbit coupling raises r²SCAN's. The code is our DFT code, but for the channel's lattice and spin–orbit shift and the glass's ε∞, which are VASP's.", "check_against_measurements": {"summary": "This method failed its check, against internal photoemission from one group on 12 channels and photoemission from seven groups on silicon. Between channels, a change in the insulator's conduction edge over the channel's valence edge was 0.68 eV off (root mean square), where 0.5 was allowed and predicting no change gives 0.70. A change of insulator was 0.69 eV off for electrons, against 0.64, and 0.87 for holes, against 0.92. Without silica, both were about twice as far off as predicting no change. Against internal photoemission, the conduction edges of insulators other than silica lay 0.5 eV too low on silicon, on average, and 0.5 eV too high on germanium. Barriers for holes were 0.7 eV too high on average, and Al₂O₃'s and HfO₂'s on silicon 0.9 to 2.3 eV too high. Nine of the alloy channels weren't compared, SiGe among them. The channel's gap, which the barrier for electrons subtracts, is unchecked, as are the density, the permittivity and the bonds.", "properties": {}}, "caveats": ["The potential feels no long-range field, and it sets where the ions near the interface end up, and so the interface's dipole. Melting eight pairs again in r²SCAN moved their mean barriers by up to 0.7 eV, and the standard errors leave that out.", "A stack has a gap if r²SCAN gives it over 0.3 eV at its one k-point. The others are averaged in, and the mean is unsound if they are the majority.", "By our own rule, a cell is partly crystallised if its cations' strongest Bragg peak is over half a perfect crystal's. Glassy ones have 0.15 to 0.4 of it, and some lie between.", "The hybrid's gaps of these glasses can miss those of real films by about 2 eV either way. Silica's is 9.9 eV against a measured 8.9 (Afanas'ev and Stesmans, 2000)."], "why_null": "On silicon, melts by this potential put the conduction edges of Al₂O₃, AlN and ZrO₂ 0.9 to 1.7 eV below those from internal photoemission, so such melts' barriers are left null where the cations are mostly Al or mostly Zr.", "against_photoemission": "This very pair wasn't compared. In the check's ZrO₂ on Si, the insulator's conduction edge over the channel's valence edge is 0.57 eV below the median of 3 series of measurements (whose values span 1.0 eV), and the barrier for holes is 0.30 eV above the median of 3 series of measurements (whose values span 0.6 eV). This design may miss by another amount.", "this_stack": {"electron_barrier_ev": null, "hole_barrier_ev": null, "r2scan_gap_at_one_k_point_ev": 1.181}, "mean_of_all_stacks": {"electron_barrier_ev": null, "hole_barrier_ev": null, "percent_with_a_gap": 100.0}, "partly_crystallised": false, "strongest_bragg_peak_of_the_cations": 0.261, "mean_atom_of_the_channel_faces": {"bonds_to_insulator_anions": 2.062, "bonds_to_insulator_cations": 0.0, "bonds_along_the_face": 0.0, "share_with_under_four_bonds": 0.0}, "largest_force_left_ev_angstrom": 0.078, "quench_ps": 13.8, "structure_from_learned_potential": {"lattice_angstrom": [[10.88, 0.0, 0.0], [0.0, 10.88, 0.0], [0.0, 0.0, 29.577]], "sites_fractional": [["Si", 0.9793, 0.982, 0.4659], ["Si", 0.2694, 0.2692, 0.4625], ["Si", 0.9789, 0.4855, 0.4608], ["Si", 0.3005, 0.7707, 0.4631], ["Si", 0.4847, 0.994, 0.4533], ["Si", 0.7628, 0.2843, 0.465], ["Si", 0.4798, 0.4764, 0.4601], ["Si", 0.7711, 0.7755, 0.4619], ["Si", 0.1258, 0.3774, 0.4167], ["Si", 0.3697, 0.132, 0.4115], ["Si", 0.1287, 0.8707, 0.4217], ["Si", 0.3835, 0.6256, 0.413], ["Si", 0.626, 0.3776, 0.4137], ["Si", 0.8717, 0.1281, 0.4202], ["Si", 0.6293, 0.8771, 0.4136], ["Si", 0.8744, 0.6294, 0.4153], ["Si", 0.9997, 0.2493, 0.3708], ["Si", 0.245, 0.9974, 0.3697], ["Si", 0.005, 0.7517, 0.3704], ["Si", 0.2491, 0.502, 0.3689], ["Si", 0.5021, 0.2516, 0.3674], ["Si", 0.7529, 0.0058, 0.3692], ["Si", 0.506, 0.751, 0.3672], ["Si", 0.7502, 0.5042, 0.3684], ["Si", 0.125, 0.125, 0.3219], ["Si", 0.375, 0.375, 0.3219], ["Si", 0.125, 0.625, 0.3219], ["Si", 0.375, 0.875, 0.3219], ["Si", 0.625, 0.125, 0.3219], ["Si", 0.875, 0.375, 0.3219], ["Si", 0.625, 0.625, 0.3219], ["Si", 0.875, 0.875, 0.3219], ["Si", 0.0, 0.0, 0.2759], ["Si", 0.25, 0.25, 0.2759], ["Si", 0.0, 0.5, 0.2759], ["Si", 0.25, 0.75, 0.2759], ["Si", 0.5, 0.0, 0.2759], ["Si", 0.75, 0.25, 0.2759], ["Si", 0.5, 0.5, 0.2759], ["Si", 0.75, 0.75, 0.2759], ["Si", 0.125, 0.375, 0.2299], ["Si", 0.375, 0.125, 0.2299], ["Si", 0.125, 0.875, 0.2299], ["Si", 0.375, 0.625, 0.2299], ["Si", 0.625, 0.375, 0.2299], ["Si", 0.875, 0.125, 0.2299], ["Si", 0.625, 0.875, 0.2299], ["Si", 0.875, 0.625, 0.2299], ["Si", 0.0, 0.25, 0.1839], ["Si", 0.25, 0.0, 0.1839], ["Si", 0.0, 0.75, 0.1839], ["Si", 0.25, 0.5, 0.1839], ["Si", 0.5, 0.25, 0.1839], ["Si", 0.75, 0.0, 0.1839], ["Si", 0.5, 0.75, 0.1839], ["Si", 0.75, 0.5, 0.1839], ["Si", 0.125, 0.125, 0.1379], ["Si", 0.375, 0.375, 0.1379], ["Si", 0.125, 0.625, 0.1379], ["Si", 0.375, 0.875, 0.1379], ["Si", 0.625, 0.125, 0.1379], ["Si", 0.875, 0.375, 0.1379], ["Si", 0.625, 0.625, 0.1379], ["Si", 0.875, 0.875, 0.1379], ["Si", 0.9999, 0.0026, 0.0914], ["Si", 0.2538, 0.2483, 0.0889], ["Si", 0.0017, 0.4974, 0.0903], ["Si", 0.2457, 0.7552, 0.0938], ["Si", 0.4983, 0.0038, 0.0915], ["Si", 0.7471, 0.25, 0.0902], ["Si", 0.5029, 0.4989, 0.0915], ["Si", 0.7499, 0.7451, 0.0923], ["Si", 0.1333, 0.377, 0.0423], ["Si", 0.3825, 0.127, 0.0406], ["Si", 0.1211, 0.8753, 0.0455], ["Si", 0.3774, 0.6336, 0.0511], ["Si", 0.6212, 0.3735, 0.0425], ["Si", 0.8763, 0.1256, 0.0442], ["Si", 0.6207, 0.8696, 0.0493], ["Si", 0.8712, 0.6214, 0.0445], ["Si", 0.9858, 0.2696, 0.9982], ["Si", 0.2699, 0.9753, 0.0009], ["Si", 0.0014, 0.7414, 0.9995], ["Si", 0.2315, 0.5472, 0.0045], ["Si", 0.4981, 0.2607, 0.9895], ["Si", 0.7672, 0.9679, 0.0066], ["Si", 0.477, 0.77, 0.0014], ["Si", 0.7714, 0.4736, 0.9981], ["O", 0.1125, 0.6339, 0.9987], ["Zr", 0.4943, 0.2804, 0.8327], ["O", 0.3925, 0.3495, 0.7791], ["O", 0.8148, 0.5588, 0.6756], ["O", 0.3787, 0.3698, 0.4733], ["O", 0.3183, 0.6535, 0.5951], ["O", 0.1814, 0.7335, 0.6787], ["O", 0.707, 0.9895, 0.956], ["O", 0.8866, 0.0214, 0.9029], ["O", 0.6016, 0.2069, 0.9537], ["O", 0.765, 0.8884, 0.6013], ["O", 0.3747, 0.8737, 0.9867], ["Zr", 0.0188, 0.9422, 0.798], ["Zr", 0.7071, 0.1279, 0.9079], ["O", 0.868, 0.0641, 0.7914], ["O", 0.8767, 0.833, 0.7737], ["O", 0.2558, 0.0401, 0.6879], ["O", 0.9797, 0.2588, 0.6794], ["Hf", 0.7684, 0.7122, 0.8081], ["Zr", 0.2182, 0.2398, 0.8037], ["O", 0.4478, 0.2493, 0.6857], ["Zr", 0.9511, 0.4687, 0.5674], ["O", 0.0217, 0.0458, 0.6084], ["Zr", 0.7508, 0.4298, 0.758], ["O", 0.6367, 0.8418, 0.7886], ["O", 0.1099, 0.3818, 0.8285], ["Zr", 0.6567, 0.5115, 0.6443], ["Zr", 0.2614, 0.8761, 0.7131], ["Hf", 0.7752, 0.715, 0.5729], ["O", 0.5381, 0.0554, 0.4993], ["O", 0.2908, 0.4666, 0.6804], ["O", 0.5295, 0.5142, 0.511], ["Zr", 0.7129, 0.4499, 0.8842], ["O", 0.3699, 0.6294, 0.7621], ["O", 0.9261, 0.0243, 0.711], ["O", 0.4667, 0.217, 0.573], ["O", 0.5882, 0.1201, 0.8551], ["O", 0.6506, 0.6055, 0.7647], ["O", 0.715, 0.7223, 0.5096], ["Zr", 0.7588, 0.9725, 0.7432], ["O", 0.7218, 0.5109, 0.9477], ["O", 0.9076, 0.4955, 0.8745], ["O", 0.5027, 0.5858, 0.6868], ["O", 0.8758, 0.8752, 0.4786], ["Hf", 0.6371, 0.2098, 0.6808], ["O", 0.4186, 0.8044, 0.6779], ["O", 0.9147, 0.3524, 0.778], ["O", 0.055, 0.4919, 0.6251], ["O", 0.8104, 0.2797, 0.8923], ["O", 0.0285, 0.0427, 0.5119], ["Zr", 0.1047, 0.149, 0.5602], ["Hf", 0.8968, 0.9742, 0.6449], ["O", 0.5093, 0.496, 0.5965], ["Zr", 0.0327, 0.6268, 0.886], ["O", 0.1416, 0.3219, 0.745], ["O", 0.7197, 0.041, 0.669], ["Zr", 0.5019, 0.9875, 0.8053], ["Zr", 0.5266, 0.7306, 0.8865], ["O", 0.8827, 0.375, 0.9857], ["O", 0.9384, 0.8143, 0.6691], ["O", 0.3782, 0.6131, 0.8655], ["O", 0.2043, 0.2601, 0.6256], ["Zr", 0.0775, 0.0475, 0.9077], ["O", 0.3796, 0.8982, 0.4744], ["Zr", 0.4595, 0.6599, 0.5556], ["O", 0.3772, 0.123, 0.8084], ["Zr", 0.1169, 0.3696, 0.6715], ["O", 0.3253, 0.3083, 0.8618], ["Zr", 0.8279, 0.8521, 0.917], ["Hf", 0.9787, 0.6421, 0.6623], ["O", 0.9906, 0.741, 0.9408], ["Zr", 0.6006, 0.8833, 0.6377], ["Zr", 0.4315, 0.4194, 0.7192], ["O", 0.1082, 0.0995, 0.7774], ["O", 0.4028, 0.8672, 0.7626], ["O", 0.1299, 0.6364, 0.827], ["O", 0.868, 0.8624, 0.9883], ["O", 0.2791, 0.0516, 0.5813], ["O", 0.6607, 0.6195, 0.8595], ["O", 0.5018, 0.0408, 0.6279], ["O", 0.3288, 0.6949, 0.5093], ["O", 0.6913, 0.276, 0.5132], ["O", 0.5327, 0.3981, 0.8868], ["Zr", 0.3502, 0.4471, 0.9077], ["O", 0.874, 0.3831, 0.4757], ["O", 0.7641, 0.5105, 0.5783], ["Zr", 0.5801, 0.3505, 0.5604], ["O", 0.6184, 0.4005, 0.7069], ["O", 0.3955, 0.3339, 0.9606], ["O", 0.3047, 0.5597, 0.9571], ["O", 0.056, 0.5329, 0.713], ["O", 0.6689, 0.8562, 0.8834], ["O", 0.0271, 0.2203, 0.9469], ["Zr", 0.9614, 0.1948, 0.7415], ["Zr", 0.3348, 0.1436, 0.6411], ["O", 0.019, 0.5388, 0.5102], ["O", 0.2205, 0.2147, 0.5093], ["O", 0.7672, 0.2403, 0.7273], ["O", 0.4177, 0.8442, 0.8482], ["O", 0.8743, 0.5735, 0.7835], ["O", 0.9939, 0.2957, 0.5643], ["O", 0.529, 0.7187, 0.953], ["O", 0.1075, 0.1789, 0.8643], ["O", 0.1246, 0.4693, 0.9102], ["O", 0.5967, 0.0659, 0.7543], ["Hf", 0.2978, 0.7253, 0.8116], ["O", 0.0865, 0.9177, 0.8602], ["Zr", 0.0128, 0.3361, 0.8875], ["Zr", 0.5338, 0.7312, 0.7364], ["Zr", 0.0428, 0.4915, 0.7783], ["O", 0.6597, 0.8294, 0.7004], ["O", 0.9399, 0.6694, 0.5928], ["O", 0.2036, 0.0158, 0.9537], ["O", 0.5008, 0.8495, 0.5724], ["Hf", 0.3293, 0.6407, 0.6585], ["O", 0.1681, 0.8382, 0.7723], ["Zr", 0.4483, 0.0279, 0.5572], ["O", 0.6648, 0.3175, 0.6258], ["O", 0.6304, 0.6922, 0.615], ["O", 0.6596, 0.3741, 0.8129], ["O", 0.8879, 0.7425, 0.8629]]}, "structure_after_r2scan": {"lattice_angstrom": [[10.88, 0.0, 0.0], [0.0, 10.88, 0.0], [0.0, 0.0, 29.577]], "sites_fractional": [["Si", 0.9789, 0.982, 0.4631], ["Si", 0.2695, 0.267, 0.4613], ["Si", 0.9789, 0.4838, 0.4593], ["Si", 0.2998, 0.7737, 0.4636], ["Si", 0.4858, 0.9939, 0.453], ["Si", 0.763, 0.2836, 0.4633], ["Si", 0.4787, 0.4751, 0.4591], ["Si", 0.7735, 0.7738, 0.4603], ["Si", 0.126, 0.3761, 0.4163], ["Si", 0.3711, 0.1307, 0.4111], ["Si", 0.1297, 0.8713, 0.4213], ["Si", 0.3823, 0.6277, 0.4136], ["Si", 0.6255, 0.3777, 0.4132], ["Si", 0.8707, 0.1283, 0.4191], ["Si", 0.6283, 0.8747, 0.4138], ["Si", 0.8757, 0.6286, 0.4144], ["Si", 0.9994, 0.2492, 0.37], ["Si", 0.2462, 0.9968, 0.3691], ["Si", 0.0058, 0.752, 0.3697], ["Si", 0.2494, 0.5023, 0.3689], ["Si", 0.502, 0.2515, 0.3669], ["Si", 0.7518, 0.0046, 0.3688], ["Si", 0.5049, 0.75, 0.367], ["Si", 0.7503, 0.5036, 0.3678], ["Si", 0.125, 0.125, 0.3219], ["Si", 0.375, 0.375, 0.3219], ["Si", 0.125, 0.625, 0.3219], ["Si", 0.375, 0.875, 0.3219], ["Si", 0.625, 0.125, 0.3219], ["Si", 0.875, 0.375, 0.3219], ["Si", 0.625, 0.625, 0.3219], ["Si", 0.875, 0.875, 0.3219], ["Si", 0.0, 0.0, 0.2759], ["Si", 0.25, 0.25, 0.2759], ["Si", 0.0, 0.5, 0.2759], ["Si", 0.25, 0.75, 0.2759], ["Si", 0.5, 0.0, 0.2759], ["Si", 0.75, 0.25, 0.2759], ["Si", 0.5, 0.5, 0.2759], ["Si", 0.75, 0.75, 0.2759], ["Si", 0.125, 0.375, 0.2299], ["Si", 0.375, 0.125, 0.2299], ["Si", 0.125, 0.875, 0.2299], ["Si", 0.375, 0.625, 0.2299], ["Si", 0.625, 0.375, 0.2299], ["Si", 0.875, 0.125, 0.2299], ["Si", 0.625, 0.875, 0.2299], ["Si", 0.875, 0.625, 0.2299], ["Si", 0.0, 0.25, 0.1839], ["Si", 0.25, 0.0, 0.1839], ["Si", 0.0, 0.75, 0.1839], ["Si", 0.25, 0.5, 0.1839], ["Si", 0.5, 0.25, 0.1839], ["Si", 0.75, 0.0, 0.1839], ["Si", 0.5, 0.75, 0.1839], ["Si", 0.75, 0.5, 0.1839], ["Si", 0.125, 0.125, 0.1379], ["Si", 0.375, 0.375, 0.1379], ["Si", 0.125, 0.625, 0.1379], ["Si", 0.375, 0.875, 0.1379], ["Si", 0.625, 0.125, 0.1379], ["Si", 0.875, 0.375, 0.1379], ["Si", 0.625, 0.625, 0.1379], ["Si", 0.875, 0.875, 0.1379], ["Si", 0.9995, 0.002, 0.0911], ["Si", 0.2535, 0.2482, 0.0887], ["Si", 0.0015, 0.4967, 0.0902], ["Si", 0.2456, 0.7548, 0.0936], ["Si", 0.4974, 0.0033, 0.0917], ["Si", 0.746, 0.2499, 0.0901], ["Si", 0.5023, 0.4989, 0.0916], ["Si", 0.75, 0.7447, 0.0924], ["Si", 0.1314, 0.3754, 0.0414], ["Si", 0.3799, 0.1237, 0.0403], ["Si", 0.1186, 0.8733, 0.0449], ["Si", 0.3756, 0.6313, 0.0507], ["Si", 0.6183, 0.3723, 0.0421], ["Si", 0.8733, 0.1239, 0.0436], ["Si", 0.618, 0.8677, 0.0496], ["Si", 0.8703, 0.6199, 0.0444], ["Si", 0.9825, 0.2677, 0.998], ["Si", 0.268, 0.9716, 0.0005], ["Si", 0.9996, 0.7382, 0.9989], ["Si", 0.2292, 0.5454, 0.0041], ["Si", 0.4958, 0.2555, 0.99], ["Si", 0.7638, 0.9649, 0.0066], ["Si", 0.4748, 0.7684, 0.0017], ["Si", 0.7699, 0.4715, 0.9986], ["O", 0.1129, 0.6338, 0.9946], ["Zr", 0.4884, 0.2699, 0.8334], ["O", 0.3922, 0.3348, 0.7779], ["O", 0.8134, 0.5623, 0.6706], ["O", 0.378, 0.3685, 0.4727], ["O", 0.3177, 0.6363, 0.5958], ["O", 0.1788, 0.7196, 0.679], ["O", 0.7011, 0.9825, 0.9557], ["O", 0.8813, 0.0125, 0.9023], ["O", 0.5999, 0.204, 0.9535], ["O", 0.7624, 0.8754, 0.6014], ["O", 0.3726, 0.8704, 0.9853], ["Zr", 0.0144, 0.9276, 0.799], ["Zr", 0.7036, 0.1213, 0.9082], ["O", 0.864, 0.0499, 0.7908], ["O", 0.8723, 0.8197, 0.7726], ["O", 0.2578, 0.027, 0.6857], ["O", 0.9742, 0.2501, 0.6799], ["Hf", 0.7634, 0.6998, 0.8078], ["Zr", 0.2125, 0.2267, 0.8042], ["O", 0.4519, 0.2369, 0.6841], ["Zr", 0.9548, 0.4651, 0.5658], ["O", 0.0124, 0.0437, 0.6059], ["Zr", 0.7449, 0.416, 0.76], ["O", 0.6324, 0.8281, 0.7878], ["O", 0.1062, 0.3719, 0.8283], ["Zr", 0.6567, 0.5026, 0.6429], ["Zr", 0.2593, 0.8654, 0.7128], ["Hf", 0.7755, 0.7029, 0.5721], ["O", 0.5405, 0.0547, 0.4991], ["O", 0.2888, 0.4526, 0.682], ["O", 0.5287, 0.5108, 0.5104], ["Zr", 0.7077, 0.4423, 0.8859], ["O", 0.3665, 0.622, 0.7624], ["O", 0.9173, 0.0166, 0.7095], ["O", 0.4648, 0.2039, 0.5731], ["O", 0.5833, 0.1108, 0.8558], ["O", 0.6462, 0.5934, 0.764], ["O", 0.7227, 0.7184, 0.5088], ["Zr", 0.7544, 0.9592, 0.743], ["O", 0.7177, 0.5093, 0.9481], ["O", 0.903, 0.4892, 0.8743], ["O", 0.4996, 0.5738, 0.6863], ["O", 0.8762, 0.8756, 0.4762], ["Hf", 0.6398, 0.2023, 0.679], ["O", 0.4139, 0.7907, 0.6775], ["O", 0.9103, 0.3403, 0.7786], ["O", 0.0573, 0.4848, 0.6249], ["O", 0.8061, 0.2734, 0.8921], ["O", 0.0281, 0.0412, 0.5095], ["Zr", 0.1045, 0.1425, 0.5582], ["Hf", 0.8923, 0.9679, 0.6432], ["O", 0.5106, 0.4813, 0.5959], ["Zr", 0.0271, 0.6212, 0.8862], ["O", 0.1365, 0.3097, 0.7453], ["O", 0.7119, 0.0315, 0.6671], ["Zr", 0.499, 0.9765, 0.8069], ["Zr", 0.5212, 0.7209, 0.8873], ["O", 0.8813, 0.3743, 0.9842], ["O", 0.9457, 0.8113, 0.6664], ["O", 0.3716, 0.6045, 0.8657], ["O", 0.2028, 0.2508, 0.6268], ["Zr", 0.0724, 0.0398, 0.9084], ["O", 0.3777, 0.9031, 0.477], ["Zr", 0.4569, 0.6497, 0.5553], ["O", 0.3726, 0.111, 0.8087], ["Zr", 0.1124, 0.3598, 0.6718], ["O", 0.3193, 0.2971, 0.8613], ["Zr", 0.8196, 0.8444, 0.9173], ["Hf", 0.9821, 0.6374, 0.6608], ["O", 0.9816, 0.7363, 0.9402], ["Zr", 0.5964, 0.8709, 0.6359], ["Zr", 0.4333, 0.4049, 0.7185], ["O", 0.1015, 0.0867, 0.7778], ["O", 0.4004, 0.8591, 0.7617], ["O", 0.1234, 0.6266, 0.8263], ["O", 0.864, 0.8592, 0.9882], ["O", 0.2731, 0.0441, 0.5797], ["O", 0.6565, 0.6102, 0.8594], ["O", 0.4937, 0.0229, 0.6248], ["O", 0.3276, 0.696, 0.5097], ["O", 0.6912, 0.2705, 0.5116], ["O", 0.526, 0.393, 0.8864], ["Zr", 0.3429, 0.4368, 0.9082], ["O", 0.873, 0.383, 0.4748], ["O", 0.7668, 0.5037, 0.5772], ["Zr", 0.5782, 0.3369, 0.5593], ["O", 0.6212, 0.3921, 0.7052], ["O", 0.3907, 0.3237, 0.9601], ["O", 0.3053, 0.5523, 0.9569], ["O", 0.0476, 0.5213, 0.7126], ["O", 0.6613, 0.8479, 0.8821], ["O", 0.0236, 0.2155, 0.9468], ["Zr", 0.9559, 0.1828, 0.7419], ["Zr", 0.335, 0.133, 0.6388], ["O", 0.0209, 0.5365, 0.5088], ["O", 0.2232, 0.2096, 0.5082], ["O", 0.763, 0.2291, 0.7278], ["O", 0.413, 0.8331, 0.8477], ["O", 0.8684, 0.5605, 0.7835], ["O", 0.9995, 0.2935, 0.5627], ["O", 0.5293, 0.7151, 0.9537], ["O", 0.1003, 0.1692, 0.8639], ["O", 0.1199, 0.4632, 0.9095], ["O", 0.5955, 0.0519, 0.7561], ["Hf", 0.293, 0.7146, 0.812], ["O", 0.0843, 0.9079, 0.8612], ["Zr", 0.0083, 0.3292, 0.8876], ["Zr", 0.5302, 0.7214, 0.7362], ["Zr", 0.0383, 0.4804, 0.7783], ["O", 0.655, 0.818, 0.6989], ["O", 0.9427, 0.6638, 0.5914], ["O", 0.2027, 0.0121, 0.9528], ["O", 0.4984, 0.8382, 0.5696], ["Hf", 0.3264, 0.6261, 0.659], ["O", 0.1643, 0.8289, 0.7723], ["Zr", 0.441, 0.0134, 0.5536], ["O", 0.6687, 0.3074, 0.624], ["O", 0.6236, 0.6814, 0.612], ["O", 0.6548, 0.3614, 0.8138], ["O", 0.8831, 0.737, 0.8619]]}, "definitions": "The barrier for holes is the channel's valence edge less the insulator's, and that for electrons is the insulator's conduction edge less the channel's. By our own rule, the glass's valence edge passes over one filled level for every 20 anions, which in oxides usually puts it 0.2 to 0.7 eV under the highest, and with nitrogen can put it further. Its conduction edge passes over up to as many empty levels that are spread over fewer than ten atoms.", "run_times": ["r²SCAN and HSE06 on the channel's crystal in our DFT code (8 atoms): 26 s on 16 vCPUs (Intel Xeon).", "melt, quench and vibrations of the glass with PET-MAD, 6 runs (105 atoms): 776 to 2,480 s each on 4 vCPUs (AMD EPYC, Intel Xeon).", "r²SCAN relaxation of the glass in our DFT code, 6 runs (105 atoms): 126 to 591 s each on 16 vCPUs (AMD EPYC, Intel Xeon).", "levels of the glass in our DFT code, once with HSE06 and twice with dielectric-dependent PBE0, 6 runs (105 atoms): 230 to 538 s each on 16 vCPUs (AMD EPYC, Intel Xeon).", "melt and quench of the insulator on the channel with PET-MAD, 10 runs (209 atoms): 1,009 to 3,048 s each on 16 vCPUs (AMD EPYC).", "r²SCAN relaxation of the stack in our DFT code, 10 runs (209 atoms): 122 to 432 s each on 16 vCPUs (AMD EPYC, Intel Xeon)."]}